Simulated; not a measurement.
{"material": "Co(0001) on SnO₂(110) (rutile structure)", "family": "metal films on oxides and halides", "design": {"metal": "Co(0001)", "substrate": "SnO2(110)"}, "interface": "Co(0001) on SnO₂(110) (rutile structure)", "metal_structure": "hcp", "model": "A clean film on a clean face, at 0 K. It is strained to a common cell with at least six of its atoms to a layer, and never to a smaller one or a multiple of that, even where the two lattices match, so it usually meets the face at many different sites. The work of adhesion is the work to part them, or twice the metal's surface energy if that is less. The contact angle follows from it by the Young–Dupré equation.", "method": "r²SCAN+rVV10 with PAW at 450 eV, in the DFT code. The learned potential PET-MAD searched for the face's reconstruction and the film's placing, and DFT relaxed the lowest that it found, with the ceramic's lower half held and the film's outer layers rigid. There is no dipole correction. Each material's crystal and surface energy, and an insulator's band edges, were calculated once beforehand, and aren't among this design's timed runs.", "check_against_measurements": {"summary": "The work of adhesion was compared with published wetting, mostly read at second hand (Harding 1970, Ogino 1973, Li 1992, Gladkikh 2015, and others). Nearly all is of liquid drops, whose works were divided by 0.78, the median ratio of the liquids' measured tensions to the calculated surface energies. On 46 pairs, changes were 0.73 J/m² off, against 0.84 for predicting none, but changes of substrate alone were no better than predicting none, and Fe, Co and Ni on silica came out about 1 J/m² too low. So the least change is supported only for a change of metal. A single contact angle, fitted to all pairs, does better, at 0.60. Pairs that reacted in the laboratory were left out, though some are allowed here, such as Ti on MgO. The angle was not scored, and the height and the barrier are unchecked. Three pairs that were found later, on Y₂O₃ and BaTiO₃, were missed by 0.4 to 0.6 J/m², and leave those figures nearly as they are. Only 16 of the listed crystals were compared, so the rest are unchecked, as are films of Sb, Bi and compounds.", "properties": {"work of adhesion": {"bar": "missed, with an error in a change of 0.73 J/m² where at most 0.45 was allowed, and 73% of signs right where 80% were needed", "least_change_taken_as_resolved": "0.8 J/m²"}}, "failed": {"a work of adhesion's change between two substrates": "an error in a change of 0.68 J/m², against a bar of 0.45 and 0.60 for predicting no change"}}, "warnings": ["A barrier below about 1 eV may be no barrier at all, since r²SCAN's Fermi level stops near its own conduction edge, which lies up to 0.8 eV below HSE06's.", "The pair was screened for reactions by a potential with no spin, which can miss this metal's."], "caution": "Some of these results are doubtful; see the notes after them.", "work_of_adhesion_J_per_m2": 1.87, "work_to_part_J_per_m2": 1.87, "work_to_part_before_sides_relax_J_per_m2": 2.92, "work_to_part_by_PET_MAD_J_per_m2": 1.65, "given_back_as_sides_relax_J_per_m2": {"film": 0.1, "ceramic": 0.94}, "contact_angle_degrees": 105, "metal_surface_energy_J_per_m2": 2.55, "ceramic_surface_energy_mean_of_both_faces_J_per_m2": 1.61, "first_layer_above_highest_ceramic_atom_angstrom": 1.5, "first_layer_to_nearest_ceramic_atom": {"Co–O": {"least_angstrom": 1.93, "mean_angstrom": 2.48, "film_atoms": 17, "film_atoms_near_the_least": 10, "near_means_within_angstrom": 0.35}, "Co–Sn": {"least_angstrom": 2.78, "mean_angstrom": 3.17, "film_atoms": 17, "film_atoms_near_the_least": 8, "near_means_within_angstrom": 0.35}}, "in_the_top_angstrom_of_a_cell_of_the_bare_face": "1 O", "area_angstrom2": 85.8, "film_principal_strains": [-0.0034, -0.0368], "angle_as_laid_between_film_shortest_in_plane_bond_and_face_shortest_repeat_degrees": 19.3, "k_mesh": [4, 2, 1], "electron_barrier_with_HSE06_edges_eV": -0.21, "ceramic_HSE06_gap_on_its_mesh_eV": 2.92, "barrier_range_over_the_middle_atoms_eV": 0.89, "barrier_definition": "The bulk's HSE06 conduction edge, lined up on the electrostatic potential at the slab's middle atoms, less the slab's r²SCAN+rVV10 Fermi level. The range is the span of those atoms' line-ups. That span is between single sites of a thin, relaxed slab, and isn't the mean's error. In 173 test designs the innermost atoms alone moved the mean by at most about 0.25 eV.", "bulk_HSE06_and_r2SCAN_edges_seconds_on_16_CPUs": 33, "structure_relaxed_by_PET_MAD": {"cell_angstrom": [[0.0, 6.395, 0.0], [-13.424, 0.0, 0.0], [0.0, 0.0, 27.702]], "elements": ["O", "O", "O", "O", "Sn", "Sn", "Sn", "Sn", "Sn", "Sn", "Sn", "Sn", "O", "O", "O", "O", "O", "O", "O", "O", "O", "O", "O", "O", "O", "O", "O", "O", "Sn", "Sn", "Sn", "Sn", "Sn", "Sn", "Sn", "Sn", "O", "O", "O", "O", "O", "O", "O", "O", "O", "O", "O", "O", "O", "O", "O", "O", "Sn", "Sn", "Sn", "Sn", "Sn", "Sn", "Sn", "Sn", "O", "O", "O", "O", "O", "O", "O", "O", "O", "O", "O", "O", "Co", "Co", "Co", "Co", "Co", "Co", "Co", "Co", "Co", "Co", "Co", "Co", "Co", "Co", "Co", "Co", "Co", "Co", "Co", "Co", "Co", "Co", "Co", "Co", "Co", "Co", "Co", "Co", "Co", "Co", "Co", "Co", "Co", "Co", "Co", "Co", "Co", "Co", "Co", "Co", "Co", "Co", "Co", "Co", "Co", "Co", "Co", "Co", "Co", "Co", "Co", "Co", "Co", "Co", "Co", "Co", "Co", "Co", "Co", "Co", "Co", "Co", "Co", "Co", "Co", "Co", "Co", "Co"], "positions_angstrom": [[-3.357, 0.0, 5.5], [-10.069, 0.0, 5.5], [-3.357, 3.197, 5.5], [-10.069, 3.197, 5.5], [-0.0, 6.395, 6.886], [-6.712, 6.395, 6.886], [-0.0, 3.197, 6.886], [-6.712, 3.197, 6.886], [-3.356, 1.599, 6.672], [-10.068, 1.599, 6.672], [-3.356, 4.796, 6.672], [-10.068, 4.796, 6.672], [-5.468, 1.598, 6.657], [-12.18, 1.598, 6.657], [-5.468, 4.796, 6.657], [-12.18, 4.796, 6.657], [-1.244, 1.598, 6.657], [-7.956, 1.598, 6.657], [-1.244, 4.796, 6.657], [-7.956, 4.796, 6.657], [-3.355, 6.395, 8.12], [-10.067, 6.395, 8.12], [-3.355, 3.197, 8.12], [-10.067, 3.197, 8.12], [-0.0, 0.0, 8.879], [-6.712, 0.0, 8.879], [-0.0, 3.197, 8.879], [-6.712, 3.197, 8.879], [-3.356, 0.0, 10.178], [-10.068, 0.0, 10.178], [-3.356, 3.197, 10.178], [-10.068, 3.197, 10.178], [0.0, 1.599, 10.178], [-6.712, 1.599, 10.178], [0.0, 4.796, 10.178], [-6.712, 4.796, 10.178], [-2.052, 1.599, 10.178], [-8.764, 1.599, 10.178], [-2.052, 4.796, 10.178], [-8.764, 4.796, 10.178], [-4.66, 1.599, 10.178], [-11.371, 1.599, 10.178], [-4.66, 4.796, 10.178], [-11.371, 4.796, 10.178], [0.007, -0.04, 11.577], [-6.731, -0.004, 11.509], [-0.001, 3.238, 11.578], [-6.688, 3.201, 11.51], [-3.296, 6.39, 12.223], [-10.151, 6.306, 12.206], [-3.276, 3.287, 12.207], [-10.126, 3.202, 12.224], [0.025, 6.449, 13.684], [-6.735, 6.402, 13.63], [-0.016, 3.148, 13.69], [-6.679, 3.193, 13.636], [-3.382, 1.652, 13.362], [-10.032, 1.544, 13.361], [-3.374, 4.847, 13.496], [-10.033, 4.746, 13.491], [-5.39, 1.583, 13.365], [-12.046, 1.607, 13.407], [-5.381, 4.843, 13.42], [-12.051, 4.756, 13.909], [-1.366, 1.596, 13.406], [-8.025, 1.617, 13.365], [-1.354, 4.839, 13.882], [-8.03, 4.752, 13.403], [-3.333, 0.234, 14.929], [-9.768, -0.017, 14.77], [-3.644, 3.209, 14.774], [-10.068, 2.971, 14.928], [-6.699, 8.037, 16.284], [-5.985, 5.774, 16.255], [-5.063, 9.887, 16.197], [-9.035, 8.471, 16.38], [-8.325, 6.2, 16.169], [-7.425, 10.283, 16.273], [-11.408, 8.801, 16.304], [-10.686, 6.511, 16.377], [-9.856, 10.629, 16.414], [-13.764, 9.143, 16.254], [-13.057, 6.885, 16.24], [-12.24, 11.05, 16.18], [-16.144, 9.508, 16.383], [-15.384, 7.227, 16.298], [-14.583, 4.971, 16.206], [-17.798, 7.562, 16.366], [-16.99, 5.38, 16.418], [-7.749, 8.922, 18.231], [-7.0, 6.63, 18.155], [-6.172, 10.77, 18.186], [-10.149, 9.283, 18.318], [-9.344, 7.038, 18.254], [-8.538, 11.195, 18.219], [-12.509, 9.67, 18.197], [-11.755, 7.416, 18.215], [-10.947, 5.16, 18.249], [-14.841, 10.043, 18.216], [-14.1, 7.773, 18.196], [-13.301, 5.516, 18.164], [-17.239, 10.403, 18.258], [-16.448, 8.146, 18.266], [-15.639, 5.898, 18.261], [-5.404, 8.535, 18.201], [-18.065, 6.265, 18.286], [-6.701, 8.022, 20.198], [-5.911, 5.765, 20.198], [-5.121, 9.903, 20.198], [-9.069, 8.398, 20.198], [-8.28, 6.141, 20.198], [-7.49, 10.279, 20.198], [-11.438, 8.774, 20.198], [-10.649, 6.517, 20.198], [-9.859, 10.655, 20.198], [-13.807, 9.15, 20.198], [-13.018, 6.893, 20.198], [-12.228, 11.031, 20.198], [-16.176, 9.526, 20.198], [-15.386, 7.27, 20.198], [-14.597, 5.012, 20.198], [-17.755, 7.646, 20.198], [-16.966, 5.389, 20.198], [-7.753, 8.9, 22.202], [-6.964, 6.643, 22.202], [-6.174, 10.78, 22.202], [-10.122, 9.276, 22.202], [-9.333, 7.019, 22.202], [-8.543, 11.157, 22.202], [-12.491, 9.652, 22.202], [-11.702, 7.395, 22.202], [-10.912, 5.138, 22.202], [-14.86, 10.028, 22.202], [-14.07, 7.771, 22.202], [-13.281, 5.514, 22.202], [-17.229, 10.404, 22.202], [-16.439, 8.147, 22.202], [-15.65, 5.89, 22.202], [-5.384, 8.523, 22.202], [-18.018, 6.266, 22.202]]}, "structure_relaxed_by_DFT": {"cell_angstrom": [[0.0, 6.395, 0.0], [-13.424, 0.0, 0.0], [0.0, 0.0, 27.702]], "elements": ["O", "O", "O", "O", "Sn", "Sn", "Sn", "Sn", "Sn", "Sn", "Sn", "Sn", "O", "O", "O", "O", "O", "O", "O", "O", "O", "O", "O", "O", "O", "O", "O", "O", "Sn", "Sn", "Sn", "Sn", "Sn", "Sn", "Sn", "Sn", "O", "O", "O", "O", "O", "O", "O", "O", "O", "O", "O", "O", "O", "O", "O", "O", "Sn", "Sn", "Sn", "Sn", "Sn", "Sn", "Sn", "Sn", "O", "O", "O", "O", "O", "O", "O", "O", "O", "O", "O", "O", "Co", "Co", "Co", "Co", "Co", "Co", "Co", "Co", "Co", "Co", "Co", "Co", "Co", "Co", "Co", "Co", "Co", "Co", "Co", "Co", "Co", "Co", "Co", "Co", "Co", "Co", "Co", "Co", "Co", "Co", "Co", "Co", "Co", "Co", "Co", "Co", "Co", "Co", "Co", "Co", "Co", "Co", "Co", "Co", "Co", "Co", "Co", "Co", "Co", "Co", "Co", "Co", "Co", "Co", "Co", "Co", "Co", "Co", "Co", "Co", "Co", "Co", "Co", "Co", "Co", "Co", "Co", "Co"], "positions_angstrom": [[-3.357, 0.0, 5.5], [-10.069, 0.0, 5.5], [-3.357, 3.197, 5.5], [-10.069, 3.197, 5.5], [-0.0, 6.395, 6.886], [-6.712, 6.395, 6.886], [-0.0, 3.197, 6.886], [-6.712, 3.197, 6.886], [-3.356, 1.599, 6.672], [-10.068, 1.599, 6.672], [-3.356, 4.796, 6.672], [-10.068, 4.796, 6.672], [-5.468, 1.598, 6.657], [-12.18, 1.598, 6.657], [-5.468, 4.796, 6.657], [-12.18, 4.796, 6.657], [-1.244, 1.598, 6.657], [-7.956, 1.598, 6.657], [-1.244, 4.796, 6.657], [-7.956, 4.796, 6.657], [-3.355, 6.395, 8.12], [-10.067, 6.395, 8.12], [-3.355, 3.197, 8.12], [-10.067, 3.197, 8.12], [-0.0, 0.0, 8.879], [-6.712, 0.0, 8.879], [-0.0, 3.197, 8.879], [-6.712, 3.197, 8.879], [-3.356, 0.0, 10.178], [-10.068, 0.0, 10.178], [-3.356, 3.197, 10.178], [-10.068, 3.197, 10.178], [0.0, 1.599, 10.178], [-6.712, 1.599, 10.178], [0.0, 4.796, 10.178], [-6.712, 4.796, 10.178], [-2.052, 1.599, 10.178], [-8.764, 1.599, 10.178], [-2.052, 4.796, 10.178], [-8.764, 4.796, 10.178], [-4.66, 1.599, 10.178], [-11.371, 1.599, 10.178], [-4.66, 4.796, 10.178], [-11.371, 4.796, 10.178], [0.001, -0.013, 11.535], [-6.734, -0.001, 11.493], [0.004, 3.214, 11.532], [-6.686, 3.205, 11.496], [-3.317, 6.421, 12.207], [-10.108, 6.338, 12.195], [-3.331, 3.259, 12.193], [-10.114, 3.202, 12.212], [-0.002, 6.422, 13.668], [-6.758, 6.414, 13.607], [-0.002, 3.188, 13.654], [-6.673, 3.205, 13.613], [-3.378, 1.655, 13.412], [-10.052, 1.563, 13.386], [-3.366, 4.853, 13.461], [-10.05, 4.76, 13.488], [-5.392, 1.581, 13.413], [-12.074, 1.596, 13.49], [-5.39, 4.866, 13.479], [-12.068, 4.787, 13.697], [-1.355, 1.622, 13.49], [-8.036, 1.641, 13.4], [-1.336, 4.812, 13.66], [-8.038, 4.755, 13.458], [-3.333, 0.126, 14.872], [-9.821, 0.007, 14.767], [-3.573, 3.252, 14.77], [-10.083, 3.042, 14.9], [-6.697, 7.962, 16.353], [-5.984, 5.701, 16.408], [-5.115, 9.802, 16.262], [-9.031, 8.381, 16.402], [-8.308, 6.066, 16.247], [-7.43, 10.215, 16.421], [-11.494, 8.74, 16.328], [-10.712, 6.448, 16.48], [-9.855, 10.606, 16.542], [-13.806, 9.084, 16.373], [-13.061, 6.857, 16.389], [-12.254, 11.01, 16.381], [-16.143, 9.459, 16.496], [-15.393, 7.177, 16.321], [-14.579, 4.931, 16.43], [-17.774, 7.522, 16.474], [-16.995, 5.335, 16.535], [-7.792, 8.869, 18.377], [-7.008, 6.616, 18.36], [-6.192, 10.739, 18.369], [-10.156, 9.236, 18.409], [-9.36, 6.991, 18.35], [-8.56, 11.146, 18.398], [-12.519, 9.632, 18.348], [-11.738, 7.387, 18.388], [-10.955, 5.116, 18.421], [-14.885, 9.995, 18.416], [-14.111, 7.746, 18.412], [-13.309, 5.496, 18.371], [-17.273, 10.352, 18.416], [-16.468, 8.093, 18.386], [-15.664, 5.853, 18.383], [-5.42, 8.499, 18.36], [-18.075, 6.23, 18.421], [-6.7, 7.966, 20.468], [-5.91, 5.709, 20.468], [-5.121, 9.846, 20.468], [-9.069, 8.342, 20.468], [-8.279, 6.085, 20.468], [-7.49, 10.223, 20.468], [-11.438, 8.718, 20.468], [-10.648, 6.461, 20.468], [-9.859, 10.599, 20.468], [-13.807, 9.094, 20.468], [-13.017, 6.837, 20.468], [-12.228, 10.975, 20.468], [-16.176, 9.47, 20.468], [-15.386, 7.213, 20.468], [-14.596, 4.956, 20.468], [-17.755, 7.59, 20.468], [-16.965, 5.332, 20.468], [-7.753, 8.843, 22.471], [-6.963, 6.586, 22.471], [-6.174, 10.724, 22.471], [-10.122, 9.22, 22.471], [-9.332, 6.963, 22.471], [-8.543, 11.1, 22.471], [-12.491, 9.596, 22.471], [-11.701, 7.339, 22.471], [-10.912, 5.082, 22.471], [-14.86, 9.972, 22.471], [-14.07, 7.715, 22.471], [-13.28, 5.458, 22.471], [-17.228, 10.348, 22.471], [-16.439, 8.091, 22.471], [-15.649, 5.834, 22.471], [-5.384, 8.467, 22.471], [-18.018, 6.21, 22.471]]}, "notes_on_the_results": {"known_limit": "The size of a negative barrier is unsure. Such a value says only that this method finds no barrier, with r²SCAN+rVV10's Fermi level above even HSE06's bulk conduction edge. Electrons can then enter the ceramic and bend its bands over 1 to 3 nm, so the value depends on the depth at which it's read, which here is the middle of a thin slab. On TiO₂ and titanates, and less so on NaTaO₃ and WO₃, a negative value may come more from the line-up than from bending, as it depends on which atoms place the edge. Which atoms place the edge correctly wasn't established."}, "run_times": ["search of a film's placings with PET-MAD (140 atoms): 153 s on 16 vCPUs (AMD EPYC).", "r²SCAN+rVV10 relaxation of a slab (140 atoms): 683 s on 60 vCPUs (AMD EPYC).", "r²SCAN+rVV10 relaxation of a slab, 4 runs (68 to 72 atoms): 37 to 643 s each on 16 vCPUs (AMD EPYC).", "r²SCAN+rVV10 levels of a slab (140 atoms): 374 s on 60 vCPUs (AMD EPYC)."]}